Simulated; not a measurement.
{"film": "amorphous In–Ga–Zn oxide (In:Ga:Zn = 2:1:2)", "defect": "one added H", "method": "Plane-wave PAW DFT in VASP 6.6.1, with the potentials In_d, Ga_d_GW, Zn, O and H, at 450 eV, in a periodic amorphous cell of about 72 metal atoms, made self-consistent at the one k-point (¼, ¼, ¼). Each run begins with a rough one in PBEsol, which in a charged cell gives a BRMIX warning, as it starts from neutral atoms. Every run is a single point at a structure that r²SCAN relaxed in our DFT code, in a cell that a learned potential had quenched. A defect's structure is a minimum from a search about one site. It needn't be the lowest there, nor its charge the stable one. The cell has one defect for about 100 O, and a uniform background cancels any charge. Its O are matched to the perfect film's by the least movement, which also names any vacant site, and a distance from the defect is from the nearest of that site and its H. The O K edge is the absorption of X-rays by one O's 1s electron, in the dipole approximation, as the mean of three polarisations. The cell is made self-consistent, without spin, with a whole 1s electron or half of one taken from that O and from the cell, in the meta-GGA r²SCAN or LAK. With that density held, the empty levels are found at four special k-points. A line's energy is its level, plus the cost in total energy of the whole hole in the same functional, plus one constant for each method, which puts crystalline ZnO's highest peak at 537.6 eV, the median of seven published spectra, which span 1.1 eV. Lines are Gaussians, 1 eV wide at half height, and there are no vibrations or excitations of a second electron. Everything is for 528 to 548 eV. The edge is where the cross-section first reaches 0.25 Mb, the mean energy is weighted by it, and a peak is a maximum that stands out by 3% of the highest. An initial-state shift is the depth of r²SCAN's 1s level with no hole, less the mean in the perfect cell. For that, the levels of the half of the atoms that lie furthest from the defect are aligned with the perfect cell's. The O is the hydroxyl's, or at a vacancy the one within 4 Å whose level the vacancy changes most, up or down. It's compared with the O at the same site of the perfect film. A film's spectrum would be the mean over all its O. The initial-state shifts aren't corrected for the charged defect's periodic images or background. In, Ga and Zn count as bonded to O within 2.65, 2.35 and 2.5 Å, and to H within 2.45, 2.2 and 2.25, and H to O within 1.3.", "film's_making": "The film is modelled by 7 cubic, periodic and stoichiometric cells of 161 atoms, with no surface and no hydrogen of their own. A learned potential cooled each from a melt, at 10 K/ps from 1,900 to 700 K, at no pressure. 1 more of this film's cells was dropped for beginning to crystallise. r²SCAN relaxed the cells to zero pressure, though a cube keeps a shear stress of about 1 GPa, and aged them: it put a vacancy (neutral, and +2) or a proton at each O, or a hydride beside each metal atom, relaxed, undid that and relaxed again, and kept any form that was over 0.04 eV lower with no O–O or metal–metal bond. A wider search can still find lower ones. A sputtered or ALD film isn't made so, and its structure may differ.", "known_errors": "At three sites in r²SCAN with a whole hole, a 3×3×3 mesh in place of the four k-points changed the cross-section by 1% on average, and moved the edge and peaks by at most 0.1 eV, though a faint peak can come or go. No larger cell was tried, and no second code has repeated a spectrum.", "lab_check": "Six measured peaks of crystalline β-Ga₂O₃, In₂O₃ and Mg(OH)₂ were compared with our nearest ones. On the scale that we had fixed beforehand, from the highest peaks of ZnO and MgO, r²SCAN's with a whole hole were 1.0 eV off on average, or 30% of the peaks' spacing, which misses our bar of 15%. That matched different peaks of MgO, so after seeing the spectra we set the scale here on ZnO alone. On it the miss is 0.5 eV (15%) with a whole hole in either functional, which is no fresh test. Half a hole does as well on the oxides, but gives no separate first peak in the hydroxide. The heights weren't checked, and we found no measured spectrum of a film like these or of a defect.", "series": "O K edges: added H atoms in amorphous In–Ga–Zn oxide (In:Ga:Zn = 2:1:2)", "cell": {"name": "cell 4, site 117", "atoms_with_no_defect": "In28 Ga14 Zn28 O91", "side_Å": 12.72, "film's_density_g/cm³": 6.03}, "charge": "+1", "hydrogen_is": "a hydroxyl", "atoms_within_4_Å_of_the_defect_or_described_below,_by_their_numbers_in_this_cell,_xyz_in_Å": "H 161: 0.00 0.00 0.00; O 156: 0.54 -0.82 0.20; O 115: -0.93 0.95 -0.85; In 23: 0.89 1.17 -2.04; In 18: -2.60 -0.41 -0.36; In 4: 1.75 -0.96 1.94; Zn 69: 1.62 -1.87 -1.34; In 26: -0.81 -2.69 0.57; O 117: -2.15 -1.23 1.56; O 122: 1.92 2.32 -0.64; O 145: -2.02 -2.26 -1.21; O 78: 2.29 -0.33 -2.35; Zn 43: -1.40 2.76 -1.47; O 154: 0.27 -2.49 2.36; O 132: 0.70 -3.45 -0.69; O 114: 0.84 2.51 2.50; Zn 49: -1.00 -1.16 3.33; O 112: 3.11 -1.96 0.38; O 99: 3.23 0.62 1.76; In 0: -1.02 3.12 1.88; O 79: 0.47 -0.05 3.78; In 2: 2.56 2.55 1.30; O 75: -1.98 -0.03 -3.42", "about_this_form": ["The film doesn't go back once this defect is undone, so its changes include a lasting rearrangement."], "O": "atom 156", "is": "a hydroxyl's O", "neighbours_(and_how_many_O_each_metal_has)": "In at 2.12 Å (6 O), Zn at 2.15 Å (5 O), In at 2.34 Å (6 O); H at 1.005 Å", "from_the_defect_Å": 1.0, "in_the_perfect_film": "Zn at 2.10 Å (6 O), In at 2.11 Å (6 O), In at 2.20 Å (5 O), In at 2.28 Å (6 O)", "moved_from_there_Å": 0.15, "initial-state_shift_in_r²SCAN_eV": 0.42, "of_which_the_change_from_the_perfect_film_eV": 0.84, "absorption_in_the_perfect_film": {"cross-section_in_Mb_at_every_0.5_eV_from_528_eV": {"r²SCAN, whole hole": "0.00 0.00 0.00 0.00 0.01 0.05 0.15 0.37 0.67 0.87 0.82 0.68 0.56 0.63 0.79 0.74 0.60 0.61 0.72 0.75 0.65 0.65 0.75 0.76 0.68 0.67 0.63 0.52 0.43 0.34 0.27 0.25 0.27 0.31 0.31 0.29 0.31 0.33 0.31 0.29 0.30", "r²SCAN, half a hole": "0.00 0.00 0.00 0.01 0.04 0.09 0.19 0.40 0.69 0.92 0.91 0.73 0.62 0.74 0.85 0.74 0.65 0.75 0.88 0.83 0.73 0.78 0.92 0.93 0.92 0.92 0.81 0.68 0.53 0.40 0.34 0.33 0.35 0.37 0.36 0.37 0.38 0.35 0.32 0.31 0.34", "LAK, whole hole": "0.00 0.00 0.00 0.00 0.02 0.06 0.18 0.41 0.69 0.82 0.74 0.63 0.56 0.66 0.79 0.72 0.60 0.59 0.67 0.68 0.61 0.61 0.71 0.74 0.67 0.65 0.62 0.52 0.44 0.34 0.27 0.25 0.27 0.30 0.30 0.29 0.31 0.32 0.31 0.29 0.30"}, "peaks_in_eV_(and_Mb)": {"r²SCAN, whole hole": "532.6 (0.87), 535.1 (0.80), 537.3 (0.76), 539.3 (0.77), 546.5 (0.33)", "r²SCAN, half a hole": "532.7 (0.95), 535.0 (0.85), 537.1 (0.89), 539.3 (0.94), 545.9 (0.38)", "LAK, whole hole": "532.5 (0.82), 535.1 (0.79), 537.3 (0.70), 539.3 (0.75), 546.5 (0.32)"}, "edge_eV": {"r²SCAN, whole hole": 531.27, "r²SCAN, half a hole": 531.17, "LAK, whole hole": 531.18}, "mean_energy_eV": {"r²SCAN, whole hole": 538.2, "r²SCAN, half a hole": 538.34, "LAK, whole hole": 538.19}}, "absorption_with_the_defect": {"cross-section_in_Mb_at_every_0.5_eV_from_528_eV": {"r²SCAN, whole hole": "0.00 0.00 0.00 0.00 0.00 0.00 0.00 0.01 0.04 0.13 0.30 0.50 0.61 0.63 0.58 0.53 0.69 0.88 0.88 0.75 0.68 0.78 0.95 1.05 1.05 1.06 0.97 0.77 0.67 0.64 0.60 0.50 0.40 0.36 0.36 0.38 0.37 0.33 0.31 0.33 0.33", "r²SCAN, half a hole": "0.00 0.00 0.00 0.00 0.00 0.00 0.01 0.03 0.07 0.16 0.32 0.50 0.64 0.66 0.55 0.55 0.71 0.79 0.69 0.61 0.67 0.77 0.77 0.79 0.90 1.09 1.17 1.13 1.07 1.00 0.89 0.73 0.60 0.53 0.53 0.54 0.50 0.45 0.43 0.40 0.37", "LAK, whole hole": "0.00 0.00 0.00 0.00 0.00 0.00 0.00 0.01 0.04 0.12 0.29 0.48 0.59 0.62 0.59 0.54 0.69 0.89 0.90 0.76 0.67 0.75 0.92 0.99 0.97 0.97 0.94 0.78 0.65 0.63 0.61 0.54 0.42 0.36 0.35 0.38 0.37 0.33 0.32 0.32 0.33"}, "peaks_in_eV_(and_Mb)": {"r²SCAN, whole hole": "534.4 (0.63), 536.7 (0.91), 540.4 (1.06)", "r²SCAN, half a hole": "534.3 (0.67), 536.4 (0.79), 540.9 (1.17)", "LAK, whole hole": "534.5 (0.62), 536.7 (0.93), 539.5 (0.99)"}, "edge_eV": {"r²SCAN, whole hole": 532.87, "r²SCAN, half a hole": 532.82, "LAK, whole hole": 532.91}, "mean_energy_eV": {"r²SCAN, whole hole": 539.64, "r²SCAN, half a hole": 540.19, "LAK, whole hole": 539.66}}, "change_from_the_perfect_film_eV": {"edge": {"r²SCAN, whole hole": 1.6, "r²SCAN, half a hole": 1.65, "LAK, whole hole": 1.73}, "mean energy": {"r²SCAN, whole hole": 1.45, "r²SCAN, half a hole": 1.85, "LAK, whole hole": 1.47}}, "run_times": ["r²SCAN ground state, with core levels and field gradients, in VASP, 2 runs (161 to 162 atoms): 670 to 863 s each on 16 vCPUs (AMD EPYC, Intel Xeon).", "r²SCAN single point with a core hole, and its absorption at that density, in VASP, 2 runs (161 to 162 atoms): 2,313 to 3,020 s each on 16 vCPUs (AMD EPYC, Intel Xeon).", "r²SCAN single point with half a core hole, and its absorption at that density, in VASP, 2 runs (161 to 162 atoms): 1,975 to 2,314 s each on 16 vCPUs (AMD EPYC, Intel Xeon).", "LAK single point with a core hole, and its absorption at that density, in VASP, 2 runs (161 to 162 atoms): 1,785 to 2,209 s each on 16 vCPUs (AMD EPYC, Intel Xeon).", "LAK ground state, with core levels and field gradients, in VASP, 2 runs (161 to 162 atoms): 782 to 926 s each on 16 vCPUs (AMD EPYC)."]}